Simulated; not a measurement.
{"formula": "BaSrMgTeO6", "space_group": "F-43m", "property": "band gap under pressure", "method": {"name": "r²SCAN, from cells of slightly less and more volume with the shape and atoms relaxed, at 0 K", "program": "dft", "known_error": "In our tests of r²SCAN on nine mostly stiff crystals without moments, the gap's dE/d ln V was on average 1.0 eV from the measured one and its dE/dP 7 meV per GPa, though a soft crystal's error per GPa can be many times that."}, "notes": ["The slopes leave out spin–orbit coupling, which can change them.", "The remaining notes are on the crystal's structure and ground state.", "The gap in r²SCAN is typically 20 to 30% too narrow, by our tests."], "values": {"gap_slope_with_pressure_meV_per_GPa": 60.5, "gap_slope_with_log_volume_eV": -7.9, "least_direct_gap_slope_with_log_volume_eV": -7.9, "hydrostatic_bulk_modulus_GPa": 131}, "structure": {"cell": {"a": 8.035}, "sites": [["Ba", "4a", 0, 0, 0], ["Sr", "4b", 0.5, 0.5, 0.5], ["Mg", "4c", 0.25, 0.25, 0.25], ["Te", "4d", 0.75, 0.75, 0.75], ["O", "24g", 0.5102, 0.25, 0.25]], "relaxed_in": "r²SCAN", "starting_structure": "a calculated one from the Materials Project"}, "ground_state": {"method": "r²SCAN", "program": "dft", "energy_above_hull_meV_per_atom": 11, "band_gap_eV": 3.14, "band_gap_with_spin_orbit_eV": 3.14, "magnetic_order": "none"}, "notes_on_the_results": {"notes": ["With 2% less and more volume (steps of 0.02 in ln V), and the shape and atoms relaxed, the pressure changes by +2.74 and −2.49 GPa, which is a bulk modulus of 131 GPa.", "The r²SCAN gap changes by +161 meV when squeezed and by −155 meV when stretched, so dE/d ln V is −7.90 eV and dE/dP is 60.5 meV per GPa.", "The gap stays direct, so the least direct gap has nearly the same slope."]}, "run_times": {"this_property": ["r²SCAN relaxation in a fixed cell, 3 runs (10 atoms, 7×7×7 k-mesh): from 13 s (2 steps) to 16 s (3 steps) on 4 vCPUs (AMD EPYC), summing to 43 s.", "r²SCAN single point with band energies, 3 runs (10 atoms, 4×4×4 k-mesh, bands at 22 k-points): 11 to 12 s each on 4 vCPUs (AMD EPYC), summing to 35 s.", "Together these used 5.2 vCPU-minutes."]}}